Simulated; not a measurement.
{"formula": "Sc2O2S", "space_group": "P-3m1", "property": "electric field gradients and quadrupole couplings", "method": {"name": "r²SCAN", "program": "dft", "known_error": "In our tests on 74 crystals, 83 quadrupole couplings of various elements lay typically 10% from the measured ones, and within 25% four times in five, though small ones can be far off."}, "notes": ["The gradients are for atoms at rest. Vzz is the tensor's principal value of largest size. A coupling is the size of eQVzz/h, for the isotope's tabulated quadrupole moment Q (Stone, IAEA, INDC(NDS)-0833, 2021).", "The remaining notes are on the crystal's structure and ground state.", "The gap in r²SCAN is typically 20 to 30% too narrow, by our tests."], "values": {"sites": {"Sc": {"Vzz_1e21_V_per_m2": 0.71, "asymmetry": 0.0, "Vzz_axis": "along c (towards a neighbouring O)", "isotope": "45Sc", "quadrupole_coupling_size_MHz": 3.75, "highest_NQR_line_MHz": 0.804}, "O": {"Vzz_1e21_V_per_m2": -1.9, "asymmetry": 0.0, "isotope": "17O", "quadrupole_coupling_size_MHz": 1.18, "highest_NQR_line_MHz": 0.354}, "S": {"Vzz_1e21_V_per_m2": 2.28, "asymmetry": 0.0, "isotope": "33S", "quadrupole_coupling_size_MHz": 3.82, "highest_NQR_line_MHz": 1.91}}}, "structure": {"cell": {"a": 3.531, "c": 6.257}, "sites": [["Sc", "2d", "1/3", "2/3", 0.2866], ["O", "2d", "1/3", "2/3", 0.6294], ["S", "1a", 0, 0, 0]], "relaxed_in": "r²SCAN", "starting_structure": "a calculated one from the Alexandria database"}, "ground_state": {"method": "r²SCAN", "program": "dft", "energy_above_hull_meV_per_atom": 7, "magnetic_order": "none"}, "notes_on_the_results": {"notes": ["The remaining notes are on the crystal's structure and ground state.", "The crystal lies 7 meV per atom above another structure of this formula, a measured one (COD 1537470) in space group P6_3/mmc."]}, "run_times": {"this_property": ["r²SCAN single point with electric field gradients (5 atoms, 648 k-points): 4 s on 4 vCPUs (AMD EPYC)."]}}